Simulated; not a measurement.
{"formula": "SrBi2Ta2O9", "space_group": "Cmc2_1", "property": "self-trapping of a carrier as a small polaron", "of": {"carrier": "electron"}, "method": {"name": "r²SCAN supercell at one k-point, searched from several distortions in PBEsol, with the carrier's self-interaction avoided by taking its energy from an orbital of the distorted, neutral cell and its forces from a run with a twentieth of it", "program": "VASP 6.6.1, with our DFT code for the permittivities", "known_error": "In 34 cases in oxides and halides, of which only three were free holes, it agreed with measurement on whether a carrier traps itself."}, "notes": ["A starting distortion around a single atom was calculated for Ta and Bi, and for no other element.", "Only a few of the crystal's bonds and sites were distorted, so a trap elsewhere isn't ruled out.", "The values leave out spin–orbit coupling."], "values": {"trapping_energy_eV": 0.0}, "structure": {"cell": {"a": 25.136, "b": 5.553, "c": 5.558}, "sites": [["Sr", "4a", 0, 0.2479, 0], ["Bi", "8b", 0.1999, 0.2819, 0.0865], ["Ta", "8b", 0.0833, 0.2521, 0.4971], ["O", "4a", 0, 0.2068, 0.4828], ["O", "8b", 0.0675, 0.491, 0.7453], ["O", "8b", 0.0836, 0.0132, 0.2252], ["O", "8b", 0.1567, 0.317, 0.4772], ["O", "8b", 0.2502, 0.0203, 0.2954]], "relaxed_in": "r²SCAN", "starting_structure": "a measured one from the Crystallography Open Database"}, "ground_state": {"method": "r²SCAN", "program": "our DFT code", "energy_above_hull_meV_per_atom": 0, "magnetic_order": "none"}, "notes_on_the_results": {"notes": ["The supercell has 112 atoms, and its images lie 11.1 Å apart. In that cell, at one mean-value k-point, away from Γ, VASP relaxed five starting distortions with PBEsol, in which none bound the electron, and then the likeliest of them with r²SCAN. In r²SCAN, at that k-point, the undistorted cell's lowest empty orbital is 89% on Ta and 8% on O, counting only what lies within spheres about the atoms, which would miss much of it if it is s-like.", "No self-trapped electron was found. From the likeliest starting structure it spread too far to count as localised in both functionals, even when the forces that it exerts on the atoms were artificially increased. So the trapping energy is given as 0. A large polaron, wider than the cell, isn't ruled out.", "The remaining notes are on the crystal's structure and ground state.", "Without spin–orbit coupling, a wide gap in r²SCAN of an oxide of Bi is typically within about 10% of the measured edge of absorption."]}, "run_times": {"this_property": ["Our DFT code, r²SCAN single point (28 atoms, 36 k-points): 13 s on 4 vCPUs (AMD EPYC).", "Our DFT code, r²SCAN DFPT Γ-point phonons, permittivity and Born charges with their ground state (28 atoms, 48 k-points, further k-points of its own for the field's response): 2.9 min on 16 vCPUs (AMD EPYC).", "pydefect, finite-size charge corrections, 2 runs: 3 to 4 s each on 4 vCPUs (Intel Xeon)."]}}